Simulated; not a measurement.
{"formula": "Nb", "space_group": "P-1", "property": "electric field gradients and quadrupole couplings", "method": {"name": "r²SCAN", "program": "dft", "known_error": "In our tests on 74 crystals, 83 quadrupole couplings of various elements lay typically 10% from the measured ones, and within 25% four times in five, though small ones can be far off."}, "notes": ["The gradients are for atoms at rest. Vzz is the tensor's principal value of largest size. A coupling is the size of eQVzz/h, for the isotope's tabulated quadrupole moment Q (Stone, IAEA, INDC(NDS)-0833, 2021). A site's number counts its element's sites in the structure's order."], "caution": "The crystal's structure or ground state is in some doubt; see the notes after the results.", "structure": {"cell": {"a": 5.39, "b": 6.887, "c": 7.055, "alpha": 107.18, "beta": 108.91, "gamma": 102.2}, "sites": [["Nb", "1a", 0, 0, 0], ["Nb", "1d", 0.5, 0, 0], ["Nb", "2i", 0.0101, 0.1644, 0.4355], ["Nb", "2i", 0.0279, 0.5798, 0.8064], ["Nb", "2i", 0.2801, 0.3167, 0.9102], ["Nb", "2i", 0.3741, 0.8341, 0.3027], ["Nb", "2i", 0.4701, 0.6481, 0.648]], "relaxed_in": "r²SCAN", "starting_structure": "a calculated one from the Alexandria database"}, "values": {"sites": {"Nb1": {"Vzz_1e21_V_per_m2": 6.44, "asymmetry": 0.76, "Vzz_axis": "at 29° to its shortest bond (to Nb)", "isotope": "93Nb", "quadrupole_coupling_size_MHz": 49.8, "highest_NQR_line_MHz": 7.9}, "Nb2": {"Vzz_1e21_V_per_m2": 6.08, "asymmetry": 0.28, "Vzz_axis": "at 30° to its shortest bond (to Nb)", "isotope": "93Nb", "quadrupole_coupling_size_MHz": 47.0, "highest_NQR_line_MHz": 7.79}, "Nb3": {"Vzz_1e21_V_per_m2": 4.96, "asymmetry": 0.34, "Vzz_axis": "towards a neighbouring Nb", "isotope": "93Nb", "quadrupole_coupling_size_MHz": 38.4, "highest_NQR_line_MHz": 6.34}, "Nb4": {"Vzz_1e21_V_per_m2": 6.9, "asymmetry": 0.06, "Vzz_axis": "at 20° to its shortest bond (to Nb)", "isotope": "93Nb", "quadrupole_coupling_size_MHz": 53.4, "highest_NQR_line_MHz": 8.89}, "Nb5": {"Vzz_1e21_V_per_m2": 7.81, "asymmetry": 0.34, "Vzz_axis": "at 23° to its shortest bond (to Nb)", "isotope": "93Nb", "quadrupole_coupling_size_MHz": 60.4, "highest_NQR_line_MHz": 9.97}, "Nb6": {"Vzz_1e21_V_per_m2": 5.38, "asymmetry": 0.26, "Vzz_axis": "towards a neighbouring Nb", "isotope": "93Nb", "quadrupole_coupling_size_MHz": 41.6, "highest_NQR_line_MHz": 6.9}, "Nb7": {"Vzz_1e21_V_per_m2": 6.87, "asymmetry": 0.66, "Vzz_axis": "towards a neighbouring Nb", "isotope": "93Nb", "quadrupole_coupling_size_MHz": 53.2, "highest_NQR_line_MHz": 8.55}}}, "ground_state": {"method": "r²SCAN", "program": "dft", "energy_above_hull_meV_per_atom": 174, "magnetic_order": "none"}, "notes_on_the_results": {"notes": ["By Löwdin's projections, Nb4's d orbitals hold 4.32 electrons, and dxy + dx²−y² − (dxz + dyz)/2 − dz² is −0.13, with z along the axis of Vzz; Nb5's d orbitals hold 4.42 electrons, and dxy + dx²−y² − (dxz + dyz)/2 − dz² is −0.12, with z along the axis of Vzz; Nb7's d orbitals hold 4.28 electrons, and dxy + dx²−y² − (dxz + dyz)/2 − dz² is −0.20, with z along the axis of Vzz. These counts move charge from anions to cations, so they compare only between sites with like neighbours, and to about 0.03 electron. A positive imbalance makes Vzz more positive, but uneven p orbitals, which aren't counted, often outweigh it.", "The remaining notes are on the crystal's structure and ground state.", "Another structure of this formula, a measured one (COD 9008546) in space group Im-3m, lies 174 meV per atom below the crystal."]}, "run_times": {"this_property": ["r²SCAN single point with electric field gradients, 2 runs (12 atoms): 35 s (432 k-points) and 61 s (864 k-points) on 16 vCPUs (Intel Xeon).", "r²SCAN single point (12 atoms, 432 k-points): 30 s on 16 vCPUs (Intel Xeon).", "Together these used 34 vCPU-minutes."]}}